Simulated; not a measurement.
{"fragment": "CCHCH2CHCCH2CH2CO", "formula": "C8H8O", "face": "Ir(111)", "about": "Part of a network of reactions for the thermal atomic layer deposition of Ir on itself. The slab was cut from the crystal at rev-vdW-DF2's lattice (a = 3.859 Å), and is 11.1 Å thick, with its lowest 67% of atoms held. In rev-vdW-DF2's tests of this slab with Cl, CO and an adatom, a finer k-mesh than the energies' moved an energy of adsorption by up to 0.02 eV (1.0%), a wider cell (where the site was the same) by 0.05 eV (2.3%), and more held layers by 0.06 eV (2.9%), where the percentages are of those energies' mean size.", "method": "Plane-wave PAW DFT. rev-vdW-DF2 made the structures and vibrations, from starts that learned potentials proposed, and r²SCAN+rVV10, optB88-vdW and RPBE are single points on those structures. optB88-vdW is close kin to rev-vdW-DF2, so their agreement shows little, and RPBE has no dispersion, so it binds large fragments too weakly. A star marks what is adsorbed. Each fragment is alone in its cell on a clean face, where a film that grows is crowded and rough. Energies are electronic, with no zero-point energy unless they say so. The slab is Ir96, with its lowest 64 atoms held, in a cell of 1.03 nm² by 27.5 Å, with a dipole correction. Its k-mesh is 2×2 shifted for structures and 3×3 shifted for energies, which are extrapolated from a Gaussian smearing of 0.2 eV. Each energy had a search for lower electronic states. rev-vdW-DF2's also tested for a magnet, and the other methods have spin only where it found one. Free molecules and solids were relaxed in rev-vdW-DF2 too, in cells and meshes of their own, and each method has one cutoff for them and the slab. Atoms count as bonded within 1.22 times the sum of their covalent radii plus 0.1 Å, and hollows of different stacking aren't told apart. Wavenumbers are with the slab held still, so by the reduced mass the stretch of a bond to one of its atoms is too low, by up to about half where that atom is much the lighter.", "search": "The learned potential PET-MAD relaxed 112 starts, which were made by docking it at random sites. It then tried 96 changes to the lowest. Another learned potential relaxed 144 more starts. DFT relaxed 5 of the proposed structures.", "known_errors": ["Against 9 binding energies of H, O and small molecules on Ru, Rh and Ir, derived from measurements, the mean absolute error was 0.33 eV (29% of the mean size) in rev-vdW-DF2, 0.49 (43%) in r²SCAN+rVV10, 0.33 (29%) in optB88-vdW and 0.29 (25%) in RPBE. In rev-vdW-DF2, all of them were too strong. RPBE's error is mostly that of NH₃ and two alkanes, which it binds too weakly or not at all. In rev-vdW-DF2, 7 differences between them of over 0.2 eV (0.61 on average) were 25% off, and 100% had the right sign. So rev-vdW-DF2 missed our pass mark (0.2 eV and 25%, with differences under 50% off and 85% right in sign). Trends between faces are barely tested. No measured case had a halogen, a precursor or a large ligand, or was on Mo or a compound.", "A random 75 early fragments were searched again, about three times as hard and from another seed. In rev-vdW-DF2 that found a state over 0.1 eV lower (3% of a mean formation energy) in 6 of them, by at most 0.8 eV. The larger ones among them had had about 50 to 65 starts on PET-MAD, where later ones have 112."], "first_starts_that_became_something_else_on_PET-MAD": {"cyclo[C(CHCH2CHC)C(O)CH2CH2]*": 4, "cyclo[C(CH2CH2CO)CCHCH2CH]*": 2, "CHCCH2CHCCH2CH2CO*": 2, "CCHCH2CCCH2CH2CO* + H*": 2, "others": 7}, "formation_energy_eV": {"reaction": "8 CH4(g) + H2O(g) → CCHCH2CHCCH2CH2CO* + 13 H2(g)", "rev-vdW-DF2": 6.22, "r²SCAN+rVV10": 6.81, "optB88-vdW": 6.36, "RPBE": 9.56, "range": "3.34 eV, 46% of their mean size (0.59 eV without RPBE)", "signs": "agree"}, "in_rev-vdW-DF2": {"bonded": "C to 3 Ir; C to 1 Ir (×3); C to 2 Ir; O to 1 Ir", "bonds_to_the_slab_Å": {"C1–Ir(s)": [1.99, 2.01, 2.1], "C2–Ir(s)": [2.22], "C7–Ir(s)": [2.12], "C9–Ir(s)": [2.1, 2.13], "C16–Ir(s)": [1.97], "O17–Ir(s)": [2.16]}, "own_bonds_Å": {"C1–C2": 1.42, "C2–C4": 1.51, "C4–C7": 1.53, "C7–C9": 1.5, "C9–C10": 1.53, "C10–C13": 1.52, "C13–C16": 1.5, "C16–O17": 1.27}, "bader_charge_e": -0.78, "bader_charges_e": {"C1": -0.38, "C2": -0.06, "C4": 0.05, "C7": -0.08, "C9": -0.2, "C10": 0.05, "C13": 0.04, "C16": 0.65, "O17": -1.04}, "work_function_eV": {"clean": 5.75, "with_it": 4.54}, "d_band_centre_of_the_bonded_atoms_when_clean_eV": -2.13, "largest_move_of_a_slab_atom_Å": 0.18, "wavenumbers_cm-1": "111 156 182 203 224 265 322 338 372 381 395 420 475 514 538 548 592 610 722 762 840 851 892 901 931 982 992 1045 1067 1108 1138 1157 1174 1214 1226 1287 1297 1315 1353 1355 1375 1399 1412 2850 2901 2906 2911 2938 2956 2960 3029", "poses_and_their_eV_above_it_on_the_structures_mesh": [["C to 3 Ir; C to 1 Ir (×3); C to 2 Ir; O to 1 Ir", 0.0], ["C to 3 Ir; C to 1 Ir (×3); C to 2 Ir; O to 1 Ir", 0.02], ["C to 3 Ir; C to 1 Ir (×3); C to 2 Ir; O to 1 Ir", 0.07], ["C to 3 Ir; C to 1 Ir (×2); C to 2 Ir (×2); O to 1 Ir", 0.18], ["C to 3 Ir; C to 1 Ir (×3); C to 2 Ir", 0.38]], "structure_Å": "C1 0.00 0.00 1.31; C2 -1.02 -0.43 2.20; H3 -0.87 -1.37 2.74; C4 -1.97 0.55 2.84; H5 -1.59 0.80 3.86; H6 -2.94 0.05 3.00; C7 -2.20 1.85 2.06; H8 -2.97 2.45 2.58; C9 -0.99 2.68 1.76; C10 -0.16 3.05 2.99; H11 0.59 2.26 3.16; H12 -0.84 3.02 3.87; C13 0.54 4.41 3.05; H14 -0.22 5.21 3.07; H15 1.12 4.50 3.98; C16 1.44 4.78 1.90; O17 2.23 5.76 2.09; Ir(s) 1.35 -0.81 0.09; Ir(s) -0.03 1.65 0.16; Ir(s) -1.47 -0.82 0.05; Ir(s) -2.85 1.57 0.06; Ir(s) -1.43 3.93 0.14; Ir(s) 1.35 3.97 0.10; Ir(s) 2.69 6.30 0.04"}, "run_times": ["a search for a fragment's poses with the learned potential PET-MAD (113 atoms): 780 s on 16 vCPUs (AMD EPYC).", "relaxations with a learned potential, and not DFT (113 atoms): 19 s on one shared H100.", "rev-vdW-DF2 relaxation of a slab, 6 runs (96 to 113 atoms): 58 to 214 s each on 16 vCPUs (AMD EPYC).", "rev-vdW-DF2 single point on a slab, with a search for lower electronic states, 3 runs (96 to 113 atoms): 30 to 665 s each on 16 vCPUs (AMD EPYC).", "r²SCAN+rVV10 single point on a slab, with a search for lower electronic states, 2 runs (96 to 113 atoms): 206 to 338 s each on 16 vCPUs (AMD EPYC).", "optB88-vdW single point on a slab, with a search for lower electronic states, 2 runs (96 to 113 atoms): 52 to 133 s each on 16 vCPUs (AMD EPYC).", "RPBE single point on a slab, with a search for lower electronic states, 2 runs (96 to 113 atoms): 39 to 101 s each on 16 vCPUs (AMD EPYC).", "rev-vdW-DF2 force constants of an adsorbate by finite differences in the DFT code, 3 runs (113 atoms): 782 to 1,684 s each on 16 vCPUs (AMD EPYC)."]}